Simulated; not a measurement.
{"formula": "Ga7AlSb8", "space_group": "F-43m", "property": "Seebeck coefficient against doping and temperature", "of": {"carriers": "holes"}, "method": {"name": "Boltzmann equation at a constant relaxation time, on r²SCAN's bands with spin–orbit coupling and without rVV10", "program": "The DFT code and BoltzTraP2 26.3.1", "known_error": "In our tests on 18 doped crystals with gaps under 1 eV in r²SCAN, it missed 76 measured coefficients by 24 μV/K in the median, and nine in ten by under 100."}, "notes": ["BoltzTraP2 interpolated the bands from 75 k-points that symmetry leaves distinct, and misses further points near the edges by about 2 meV.", "The undoped values hang on the gap, and the coefficient above all on the assumption that electrons and holes have the same relaxation time. At 300 K they hold only for a perfect crystal, since a real one's defects can outnumber so few carriers.", "Each mass is that of one parabolic band with as many holes and the same conductivity or Seebeck coefficient. Those are of the holes alone, and count the undoped crystal's own among them.", "While one sign of carrier conducts, the coefficient depends on how the relaxation time changes with energy, and not on its length. The second set of values has scattering in proportion to the density of states, which in doped crystals missed measurements by more, nearly always falling short, and sometimes had the wrong sign.", "Doping only moves the Fermi level in the static crystal's bands, which is crude at 10²¹ per cm³. Phonon drag and polarons are left out, and whether the crystal can be so doped or so heated isn't calculated.", "The remaining notes are on the crystal's structure and ground state.", "Without spin–orbit coupling, a narrow gap in r²SCAN+rVV10 of a compound of Sb, Te, Hg or Tl can be too wide as well as too narrow.", "With spin–orbit coupling a gap in r²SCAN+rVV10 is usually too narrow, so it needn't be nearer the real one than the gap without."], "caution": "Some of these results are doubtful; see the notes after them.", "values": {"net_doping_per_cm3": [1e+18, 1e+19, 1e+20, 1e+21], "seebeck_coefficient_microvolt_per_K": {"300 K": [388, 200, 68, null], "600 K": [390, 292, 129, null], "900 K": [-60, 297, 181, null]}, "seebeck_coefficient_with_scattering_by_density_of_states_microvolt_per_K": {"300 K": [331, 150, 33, null], "600 K": [-160, 213, 72, null], "900 K": [-202, 16, 105, null]}, "conductivity_over_relaxation_time_1e18_per_ohm_m_s": {"300 K": [0.095, 0.93, 8.2, null], "600 K": [0.098, 0.86, 7.9, null], "900 K": [0.43, 0.88, 7.6, null]}, "undoped_seebeck_coefficient_microvolt_per_K": {"300 K": -450, "600 K": -221, "900 K": -162}, "undoped_seebeck_coefficient_with_scattering_by_density_of_states_microvolt_per_K": {"300 K": -598, "600 K": -298, "900 K": -199}, "undoped_conductivity_over_relaxation_time_1e18_per_ohm_m_s": {"300 K": 0.00062, "600 K": 0.061, "900 K": 0.46}, "undoped_carriers_of_each_sign_per_cm3": {"300 K": 890000000000000.0, "600 K": 1.8e+17, "900 K": 1.8e+18}, "fermi_level_below_the_valence_band_top_eV": {"300 K": [-0.05, 0.02, 0.16, null], "600 K": [-0.16, -0.04, 0.14, null], "900 K": [-0.23, -0.11, 0.11, null]}, "conductivity_mass_in_electron_masses": {"300 K": [0.3, 0.3, 0.34, null], "600 K": [0.32, 0.33, 0.36, null], "900 K": [0.35, 0.35, 0.37, null]}, "seebeck_mass_in_electron_masses": {"300 K": [0.44, 0.44, 0.5, null], "600 K": [0.48, 0.48, 0.54, null], "900 K": [0.53, 0.54, 0.58, null]}, "highest_power_factor_over_relaxation_time_1e10_W_per_m_K2_s": {"300 K": 4.7, "600 K": 18, "900 K": 35}, "doping_at_that_power_factor_per_cm3": {"300 K": 9e+20, "600 K": 9e+20, "900 K": 9e+20}, "seebeck_coefficient_at_that_power_factor_microvolt_per_K": {"300 K": 29, "600 K": 57, "900 K": 81}, "with_a_coefficient_of_at_least_100_microvolt_per_K": {"highest_power_factor_over_relaxation_time_1e10_W_per_m_K2_s": {"300 K": 4.2, "600 K": 14, "900 K": 33}, "doping_at_that_power_factor_per_cm3": {"300 K": 3e+19, "600 K": 2e+20, "900 K": 5e+20}, "seebeck_coefficient_at_that_power_factor_microvolt_per_K": {"300 K": 129, "600 K": 102, "900 K": 100}}, "gap_of_these_bands_eV": 0.37}, "structure": {"cell": {"a": 12.222}, "sites": [["Ga", "4a", 0, 0, 0], ["Ga", "24g", 0.0002, 0.25, 0.25], ["Al", "4b", 0.5, 0.5, 0.5], ["Sb", "16e", 0.3746, 0.3746, 0.3746], ["Sb", "16e", 0.875, 0.875, 0.875]], "relaxed_in": "r²SCAN+rVV10", "starting_structure": "an ordered model of a disordered alloy, made by putting other elements into a structure from the Materials Project or the Crystallography Open Database and relaxing it with the learned potential PET-OMat"}, "ground_state": {"method": "r²SCAN+rVV10", "program": "dft", "energy_above_hull_meV_per_atom": 1, "magnetic_order": "none"}, "notes_on_the_results": {"notes": ["The undoped crystal's own electrons and holes change the coefficient by 10 μV/K or more up to 10¹⁸ per cm³ at 600 K and up to 10¹⁹ at 900 K, and the second set's often at heavier doping and lower temperature too. Those values, of which some even have their sign reversed, hang on the gap, and on giving electrons and holes the same relaxation time. r²SCAN usually makes a gap too narrow. HSE06 gives these bands a gap of 0.76 eV.", "The bands have a gap of 0.37 eV, against a gap of 0.59 eV without spin–orbit coupling.", "Within 0.3 eV of their top, the valence bands have maxima at Γ (one valley, shared by 2 bands).", "A null Seebeck coefficient at one doping is where the Fermi level would lie over 0.5 eV beyond the gap, which wasn't calculated.", "The highest power factor is sought among the dopings of 10¹⁷ to 10²¹ per cm³ that give the coefficient the carriers' own sign, and leave the Fermi level within 0.5 eV of the gap. At 300 and 600 K it is still rising at one of those limits. At 300, 600 and 900 K its coefficient is under 100 μV/K in size, so the carriers' own conduction of heat would leave a poor thermoelectric."]}, "run_times": {"this_property": ["r²SCAN single point, 2 runs (16 atoms): 11 s (3×3×3 k-mesh) and 19 s (5×5×5 k-mesh) on 4 vCPUs (AMD EPYC).", "r²SCAN single point with band energies (16 atoms, 4×4×4 k-mesh, bands at 32 k-points): 13 s on 16 vCPUs (AMD EPYC).", "r²SCAN single point with band energies, 2 runs (16 atoms, 4×4×4 k-mesh): 21 s (bands at 9 k-points) and 25 s (bands at 11 k-points) on 4 vCPUs (AMD EPYC).", "r²SCAN+SOC single point with band energies, 4 runs (16 atoms, 4×4×4 k-mesh): from 23 s (bands at 10 k-points) to 70 s (bands at 46 k-points) on 16 vCPUs (AMD EPYC), summing to 2.8 min.", "BoltzTraP2, band interpolation and Boltzmann transport (16 atoms, 30 bands, 75 irreducible k-points): 9 s on 4 vCPUs (AMD EPYC).", "BoltzTraP2, band interpolation and search for valleys (16 atoms, 30 bands, 75 irreducible k-points): 7 s on 4 vCPUs (AMD EPYC).", "Together these used 54 vCPU-minutes."]}}